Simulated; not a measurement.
{"formula": "ScMgB", "space_group": "R-3m", "property": "magnetic ground state among collinear orders", "method": {"name": "r²SCAN", "program": "dft", "known_error": "On metals with no moment on V to Ni or in an f shell in our tests, it told rightly whether a magnet has a net moment or is an antiferromagnet in 4 of 7, gave moments to 7 of 18 that have no magnetic order, and made weak magnets' moments several times too large. Its competing phases and elements may have used any of our builds. Put on one zero, their energies agreed within 0.13 meV per atom in nine of ten, but about one magnetic run in fifty ended in another state."}, "notes": ["The moments are spins alone, and a site's is that within a sphere whose radius is about 0.4 of its atom's shortest bond.", "The polarisation is averaged over about 0.1 eV."], "caution": "Some of these results are doubtful; see the notes after them.", "structure": {"cell": {"a": 3.174, "c": 34.53}, "sites": [["Sc", "6c", 0, 0, 0.0495], ["Mg", "6c", 0, 0, 0.2048], ["B", "6c", 0, 0, 0.3332]], "relaxed_in": "r²SCAN", "starting_structure": "a calculated one from the Alexandria database"}, "values": {"magnetic_order": "ferromagnetic", "kind_of_order_is_decided_in_this_method": false, "net_moment_μB_per_formula_unit": 0.37, "magnetisation_T": 0.085, "site_moments_μB": {"Sc": 0.14}, "spin_polarisation_at_fermi_level_percent": 3, "list_of_orders": [{"order": "parallel spins", "energy_meV_per_magnetic_atom": -3.1}, {"order": "no moments", "energy_meV_per_magnetic_atom": 0}]}, "ground_state": {"method": "r²SCAN", "program": "dft", "energy_above_hull_meV_per_atom": 23}, "notes_on_the_results": {"notes": ["By their coarse meshes of k-points, the list's energies can be several meV off.", "The magnetic order is undecided, since the lowest states are too close to rank with confidence. One of them has no moments, and the values are for another. DFT often gives a metal weak moments that the real one lacks, so this one's may not be real.", "This is the lowest state found from seven collinear starts. The list's distances and energies, per Sc, are from rougher runs with fewer k-points, on the structure relaxed from parallel spins. With the two compared states relaxed and with the full k-points, the best other state lies 3.8 meV per Sc higher."]}}